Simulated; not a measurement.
{"step": "MoH2* → MoH* + H*", "face": "β-Mo₂N(001)", "about": "Part of a network of reactions for the thermal atomic layer deposition of Mo2N on itself. The slab was cut from the crystal at rev-vdW-DF2's lattice (a = 4.244, c = 7.987 Å), and is 10.3 Å thick, with its lowest 67% of atoms held and Mo and N outermost. In rev-vdW-DF2 it had the lowest surface energy of 12 endings with the film's own formula, of 8 low-index faces that aren't polar, each in its smallest cell. In rev-vdW-DF2's tests of this slab with Cl, CO and an adatom, a finer k-mesh than the energies' moved an energy of adsorption by up to 0.03 eV (1.3%), a wider cell (where the site was the same) by 0.01 eV (0.4%), and more held layers by 0.01 eV (0.6%), where the percentages are of those energies' mean size. In rev-vdW-DF2 3.5% of the bulk crystal's phonon modes are imaginary, down to 125i cm⁻¹, so it may distort, though this slab didn't. By that functional's static energies this ending would take up more N wherever the film is stable, so a lone fragment here binds to a face that would probably be partly covered. Vibrations are taken on a rigid slab, so by the reduced mass the stretch of a bond to one of its N, other than H's, can be a quarter or more too low. The film is taken to be this form of the crystal, though it may grow in another, or be amorphous.", "method": "Plane-wave PAW DFT in our DFT code. rev-vdW-DF2 made the structures and vibrations, from starts that learned potentials proposed, and r²SCAN+rVV10, optB88-vdW and RPBE are single points on those structures. optB88-vdW is close kin to rev-vdW-DF2, so their agreement shows little, and RPBE has no dispersion, so it binds large fragments too weakly. A star marks what is adsorbed. Each fragment is alone in its cell on a clean face, where a film that grows is crowded and rough. Energies are electronic, with no zero-point energy unless they say so. The slab is Mo72N36, with its lowest 72 atoms held, in a cell of 1.08 nm² by 25 Å, with a dipole correction. Its k-mesh is 2×2 shifted for structures and 3×3 shifted for energies, which are extrapolated from a Gaussian smearing of 0.2 eV. Each energy had a search for lower electronic states. rev-vdW-DF2's also tested for a magnet, and the other methods have spin only where it found one. Wavenumbers are with the slab held still, so by the reduced mass the stretch of a bond to one of its atoms is too low, by up to about half where that atom is much the lighter. Reactants and products are each at their lowest found, and apart, from runs that aren't among those timed here. Atoms count as bonded within 1.22 times the sum of their covalent radii plus 0.1 Å, and hollows of different stacking aren't told apart.", "search": "The learned potential PET-MAD began 18 scans and 40 guesses with the bonds half made, and refined the lowest, which it also tried at 24 other places. Another learned potential climbed from 32 copies of the lowest tops. DFT tried 2 of the lowest paths, and a lower one may exist. Moves between sites and conformers are taken to be faster than the step. One calculator jumped between all these structures, which is the likely cause of any warning on its trajectory's energy.", "known_errors": ["Against 15 barriers of small molecules on Ru, Rh, Ir and NiAl, derived from measurements (three are those of functionals that match molecular beams, one of them RPBE), the mean absolute error was 0.41 eV (46% of the mean size) in rev-vdW-DF2, 0.50 (55%) in r²SCAN+rVV10, 0.35 (39%) in optB88-vdW and 0.16 (18%) in RPBE. On average rev-vdW-DF2 put the 7 from the gas 0.56 eV (77%) too low, the 5 splittings on the surface 0.29 eV (31%) too low and the 3 recombinations 0.28 eV (22%) too high. In rev-vdW-DF2, 29 differences between them of over 0.2 eV (0.87 on average) were 58% off, and 86% had the right sign. So rev-vdW-DF2 missed our pass mark (0.2 eV and 25%, with differences under 50% off and 85% right in sign). RPBE met it. Trends between faces are barely tested. No measured case had a halogen, a precursor or a large ligand, or was on Mo or a silicide.", "In all 26 whole reactions that were checked against tabulated enthalpies (of metal halides, carbonyls and RuO₄), all four methods put the way from the gaseous precursor to the film too far uphill, by a mean 1.6 to 1.9 eV a molecule (47% to 57% of the mean size). Their spread doesn't show this error, and how it's shared among the steps is unknown.", "A random 162 steps were searched again on PET-MAD alone, about three times as hard and from another seed. In rev-vdW-DF2 its top was over 0.1 eV lower (about 14% of a typical barrier) in 24, and that much higher in 11. Only 10 of the lower ones were converged saddles that lead to the products, and those were at most 0.5 eV lower.", "As a test of the program alone, VASP made r²SCAN+rVV10 single points on the same structures for 1099 steps of smaller fragments without spin. Its barriers differed from our DFT code's by a mean 0.004 eV (0.6% of their mean size), and by at most 0.03."], "outcome": "The top is a saddle that was converged on DFT's forces, with a negative curvature along its mode. DFT relaxations from its two sides gave the structures before and after it. Those could stop at 0.05 eV/Å, so either may be a shelf and no true minimum.", "top_above_the_reactants_eV": {"rev-vdW-DF2": 0.7, "r²SCAN+rVV10": 0.78, "optB88-vdW": 0.75, "RPBE": 0.75, "range": "0.08 eV, 11% of their mean size (0.08 eV without RPBE)"}, "reaction_energy_eV": {"rev-vdW-DF2": 0.48, "r²SCAN+rVV10": 0.62, "optB88-vdW": 0.58, "RPBE": 0.59, "range": "0.14 eV, 25% of their mean size (0.14 eV without RPBE)", "signs": "agree"}, "rates": {"about": "By transition-state theory, at kT/h over the highest in free energy of the top and the two sides, with no tunnelling, diffusion or count of equivalent paths. Where two fragments meet, a constant is per site, and is to be multiplied by both coverages. The adsorbate's atoms vibrate harmonically on a rigid slab, with imaginary modes and those under 50 cm⁻¹ raised to that, which understates the entropy of what is loosely bound.", "°C": [200, 300, 400], "forward": {"rev-vdW-DF2_zero_point_change_to_the_top_eV": -0.09, "rev-vdW-DF2_prefactor_over_the_top_at_300_°C_per_s": "2.1e+13", "log10_rate_constant_per_s": {"rev-vdW-DF2": [6.7, 7.9, 8.8], "r²SCAN+rVV10": [5.9, 7.3, 8.3], "optB88-vdW": [6.2, 7.5, 8.5], "RPBE": [6.2, 7.5, 8.5], "range": [0.8, 0.6, 0.5], "range_without_RPBE": [0.8, 0.6, 0.5]}}, "backward": {"rev-vdW-DF2_zero_point_change_to_the_top_eV": 0.0, "rev-vdW-DF2_prefactor_over_the_top_at_300_°C_per_s": "1.0e+13", "log10_rate_constant_per_s": {"rev-vdW-DF2": [10.6, 11.1, 11.4], "r²SCAN+rVV10": [11.3, 11.6, 11.9], "optB88-vdW": [11.3, 11.6, 11.8], "RPBE": [11.3, 11.7, 11.9], "range": [0.7, 0.6, 0.5], "range_without_RPBE": [0.7, 0.5, 0.5]}}}, "in_rev-vdW-DF2": {"apart": {"MoH2*": "Mo to 4 Mo; H to 1 Mo (×2)", "MoH*": "Mo to 5 Mo; H to 1 Mo", "H*": "H to 4 Mo"}, "along_the_path": {"before": {"eV_against_the_top_on_the_structures_mesh": -0.59, "parting_Mo1–H2_Å": 1.91, "bonded": "Mo to 4 Mo; H to 1 Mo (×2)"}, "top": {"eV_against_the_top_on_the_structures_mesh": 0.0, "parting_Mo1–H2_Å": 2.93, "bonded": "Mo to 4 Mo; H to 1 Mo (×2)"}, "after": {"eV_against_the_top_on_the_structures_mesh": -0.29, "parting_Mo1–H2_Å": 4.14, "bonded": "Mo to 4 Mo; H to 3 Mo; H to 1 Mo"}}, "at_the_top": {"bonds_to_the_slab_Å": {"Mo1–Mo(s)": [2.41, 2.58, 2.62, 2.83], "H2–Mo(s)": [1.8], "H3–Mo(s)": [1.81]}, "own_bonds_Å": {"Mo1–H3": 2.0}, "bader_charge_e": -0.57, "bader_charges_e": {"Mo1": 0.2, "H2": -0.38, "H3": -0.39}, "work_function_eV": {"clean": 4.15, "with_it": 4.01}, "d_band_centre_of_the_bonded_atoms_when_clean_eV": -0.3, "largest_move_of_a_slab_atom_Å": 0.2, "wavenumbers_cm-1": "509i 94 110 188 379 556 895 1445 1502", "structure_Å": "Mo1 0.00 0.00 1.37; H2 1.89 2.24 1.29; H3 -1.39 -1.43 1.53; Mo(s) 1.33 1.32 -0.14; Mo(s) -1.63 -1.65 -0.25; Mo(s) 1.28 -1.62 -0.23; Mo(s) -1.60 1.23 -0.23"}}, "run_times": ["a search for a fragment's poses with the learned potential PET-MAD (111 atoms): 203 s on 16 vCPUs (AMD EPYC).", "a search for a step's saddles with the learned potential PET-MAD (111 atoms): 624 s on 16 vCPUs (AMD EPYC).", "rev-vdW-DF2 search for a saddle and its ends in our DFT code, with the learned potential PET-MAD choosing the steps (111 atoms): 2,314 s on 16 vCPUs (Intel Xeon).", "rev-vdW-DF2 relaxation of a slab in our DFT code (108 atoms): 56 s on 16 vCPUs (AMD EPYC).", "rev-vdW-DF2 single point on a slab in our DFT code, with a search for lower electronic states, 3 runs (108 to 111 atoms): 35 to 866 s each on 16 vCPUs (AMD EPYC, Intel Xeon).", "r²SCAN+rVV10 single point on a slab in our DFT code, with a search for lower electronic states, 2 runs (108 to 111 atoms): 299 to 332 s each on 16 vCPUs (AMD EPYC, Intel Xeon).", "optB88-vdW single point on a slab in our DFT code, with a search for lower electronic states, 2 runs (108 to 111 atoms): 85 to 247 s each on 16 vCPUs (AMD EPYC, Intel Xeon).", "RPBE single point on a slab in our DFT code, with a search for lower electronic states, 2 runs (108 to 111 atoms): 51 to 180 s each on 16 vCPUs (AMD EPYC, Intel Xeon).", "searches for saddles and their ends with a learned potential, and not DFT (111 atoms): 31 s on one shared H100.", "rev-vdW-DF2 force constants of an adsorbate by finite differences in our DFT code (111 atoms): 491 s on 16 vCPUs (Intel Xeon)."]}